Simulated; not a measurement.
{"material": "W(110) on ZrO₂(111) (baddeleyite structure)", "family": "metal films on oxides and halides", "design": {"metal": "W(110)", "substrate": "ZrO2(111)"}, "interface": "W(110) on ZrO₂(111) (baddeleyite structure)", "metal_structure": "bcc", "model": "A clean film on a clean face, at 0 K. It is strained to a common cell with at least six of its atoms to a layer, and never to a smaller one or a multiple of that, even where the two lattices match, so it usually meets the face at many different sites. The work of adhesion is the work to part them, or twice the metal's surface energy if that is less. The contact angle follows from it by the Young–Dupré equation.", "method": "r²SCAN+rVV10 with PAW at 450 eV, in the DFT code. The learned potential PET-MAD searched for the face's reconstruction and the film's placing, and DFT relaxed the lowest that it found, with the ceramic's lower half held and the film's outer layers rigid. There is no dipole correction. Each material's crystal and surface energy, and an insulator's band edges, were calculated once beforehand, and aren't among this design's timed runs.", "check_against_measurements": {"summary": "The work of adhesion was compared with published wetting, mostly read at second hand (Harding 1970, Ogino 1973, Li 1992, Gladkikh 2015, and others). Nearly all is of liquid drops, whose works were divided by 0.78, the median ratio of the liquids' measured tensions to the calculated surface energies. On 46 pairs, changes were 0.73 J/m² off, against 0.84 for predicting none, but changes of substrate alone were no better than predicting none, and Fe, Co and Ni on silica came out about 1 J/m² too low. So the least change is supported only for a change of metal. A single contact angle, fitted to all pairs, does better, at 0.60. Pairs that reacted in the laboratory were left out, though some are allowed here, such as Ti on MgO. The angle was not scored, and the height and the barrier are unchecked. Three pairs that were found later, on Y₂O₃ and BaTiO₃, were missed by 0.4 to 0.6 J/m², and leave those figures nearly as they are. Only 16 of the listed crystals were compared, so the rest are unchecked, as are films of Sb, Bi and compounds.", "properties": {"work of adhesion": {"bar": "missed, with an error in a change of 0.73 J/m² where at most 0.45 was allowed, and 73% of signs right where 80% were needed", "least_change_taken_as_resolved": "0.8 J/m²"}}, "failed": {"a work of adhesion's change between two substrates": "an error in a change of 0.68 J/m², against a bar of 0.45 and 0.60 for predicting no change"}}, "work_of_adhesion_J_per_m2": 1.8, "work_to_part_J_per_m2": 1.8, "work_to_part_before_sides_relax_J_per_m2": 2.52, "work_to_part_by_PET_MAD_J_per_m2": 1.31, "given_back_as_sides_relax_J_per_m2": {"film": 0.17, "ceramic": 0.55}, "contact_angle_degrees": 123, "metal_surface_energy_J_per_m2": 3.91, "ceramic_surface_energy_mean_of_both_faces_J_per_m2": 1.57, "first_layer_above_highest_ceramic_atom_angstrom": 1.54, "first_layer_to_nearest_ceramic_atom": {"W–O": {"least_angstrom": 2.0, "mean_angstrom": 2.36, "film_atoms": 7, "film_atoms_near_the_least": 4, "near_means_within_angstrom": 0.35}, "W–Zr": {"least_angstrom": 2.92, "mean_angstrom": 3.18, "film_atoms": 7, "film_atoms_near_the_least": 6, "near_means_within_angstrom": 0.35}}, "in_the_top_angstrom_of_a_cell_of_the_bare_face": "4 O and 1 Zr", "area_angstrom2": 49.4, "film_principal_strains": [0.0638, -0.0609], "angle_as_laid_between_film_shortest_in_plane_bond_and_face_shortest_repeat_degrees": 19.7, "k_mesh": [4, 4, 1], "electron_barrier_with_HSE06_edges_eV": 1.34, "ceramic_HSE06_gap_on_its_mesh_eV": 5.23, "barrier_range_over_the_middle_atoms_eV": 0.75, "barrier_definition": "The bulk's HSE06 conduction edge, lined up on the electrostatic potential at the slab's middle atoms, less the slab's r²SCAN+rVV10 Fermi level. The range is the span of those atoms' line-ups. That span is between single sites of a thin, relaxed slab, and isn't the mean's error. In 173 test designs the innermost atoms alone moved the mean by at most about 0.25 eV.", "bulk_HSE06_and_r2SCAN_edges_seconds_on_16_CPUs": 103, "crystals": ["ZrO₂ is indexed in P21/c, with a = 5.131 Å, b = 5.232 Å, c = 5.290 Å, β = 99.2°, as DFT relaxed it."], "structure_relaxed_by_PET_MAD": {"cell_angstrom": [[7.328, 0.0, 0.0], [-3.144, 6.743, 0.0], [0.0, 0.0, 27.348]], "elements": ["O", "O", "O", "O", "Zr", "Zr", "Zr", "Zr", "O", "O", "O", "O", "O", "O", "O", "O", "Zr", "Zr", "Zr", "Zr", "O", "O", "O", "O", "O", "O", "O", "O", "Zr", "Zr", "Zr", "Zr", "O", "O", "O", "O", "W", "W", "W", "W", "W", "W", "W", "W", "W", "W", "W", "W", "W", "W", "W", "W", "W", "W", "W", "W", "W", "W", "W", "W", "W", "W", "W", "W"], "positions_angstrom": [[3.321, 3.567, 5.5], [-1.075, 2.902, 5.769], [1.007, 5.459, 5.839], [-2.502, 6.27, 6.024], [2.987, 5.273, 6.437], [-0.751, 4.881, 6.503], [4.346, 2.312, 6.693], [0.361, 1.599, 6.773], [5.783, 0.697, 7.093], [2.43, 1.574, 7.156], [4.626, 4.116, 7.619], [0.308, 3.471, 7.751], [-0.534, 5.826, 8.326], [2.45, 5.175, 8.499], [0.43, 0.945, 8.73], [4.364, 1.859, 8.908], [2.452, 0.882, 9.282], [5.877, 0.402, 9.359], [0.571, 4.445, 9.516], [4.031, 3.98, 9.605], [2.186, 2.981, 9.965], [-1.306, 3.937, 10.203], [0.87, 6.405, 10.356], [3.832, 5.782, 10.553], [6.248, 1.384, 11.227], [1.8, 0.776, 11.404], [4.05, 3.45, 11.742], [0.668, 4.04, 11.769], [-1.258, 3.195, 12.246], [2.292, 2.688, 12.214], [4.116, 6.645, 12.379], [0.275, 6.194, 12.387], [-1.502, 5.26, 12.856], [2.264, 6.039, 12.978], [0.035, 1.827, 13.579], [3.65, 1.334, 13.089], [3.954, 4.1, 15.218], [6.574, 5.13, 15.046], [4.767, 7.154, 15.229], [2.748, 8.977, 15.218], [2.093, 5.99, 14.997], [7.437, 8.003, 15.038], [8.606, 3.186, 15.088], [3.564, 2.698, 17.366], [6.266, 3.673, 17.355], [4.311, 5.59, 17.363], [2.356, 7.501, 17.361], [8.933, 4.628, 17.351], [7.031, 6.54, 17.347], [5.078, 8.483, 17.394], [3.943, 4.144, 19.612], [6.634, 5.108, 19.612], [4.689, 7.034, 19.612], [2.744, 8.961, 19.612], [1.998, 6.071, 19.612], [7.381, 7.998, 19.612], [8.58, 3.181, 19.612], [3.57, 2.699, 21.848], [6.261, 3.663, 21.848], [4.316, 5.589, 21.848], [2.371, 7.516, 21.848], [8.953, 4.626, 21.848], [7.008, 6.553, 21.848], [5.063, 8.48, 21.848]]}, "structure_relaxed_by_DFT": {"cell_angstrom": [[7.328, 0.0, 0.0], [-3.144, 6.743, 0.0], [0.0, 0.0, 27.348]], "elements": ["O", "O", "O", "O", "Zr", "Zr", "Zr", "Zr", "O", "O", "O", "O", "O", "O", "O", "O", "Zr", "Zr", "Zr", "Zr", "O", "O", "O", "O", "O", "O", "O", "O", "Zr", "Zr", "Zr", "Zr", "O", "O", "O", "O", "W", "W", "W", "W", "W", "W", "W", "W", "W", "W", "W", "W", "W", "W", "W", "W", "W", "W", "W", "W", "W", "W", "W", "W", "W", "W", "W", "W"], "positions_angstrom": [[3.321, 3.567, 5.5], [-1.075, 2.902, 5.769], [1.007, 5.459, 5.839], [-2.502, 6.27, 6.024], [2.987, 5.273, 6.437], [-0.751, 4.881, 6.503], [4.346, 2.312, 6.693], [0.361, 1.599, 6.773], [5.783, 0.697, 7.093], [2.43, 1.574, 7.156], [4.626, 4.116, 7.619], [0.308, 3.471, 7.751], [-0.534, 5.826, 8.326], [2.45, 5.175, 8.499], [0.43, 0.945, 8.73], [4.364, 1.859, 8.908], [2.452, 0.882, 9.282], [5.877, 0.402, 9.359], [0.571, 4.445, 9.516], [4.033, 3.99, 9.618], [2.18, 2.985, 9.956], [-1.305, 3.929, 10.166], [0.866, 6.404, 10.348], [3.834, 5.782, 10.541], [6.242, 1.386, 11.205], [1.797, 0.773, 11.372], [4.041, 3.443, 11.727], [0.656, 4.03, 11.744], [-1.255, 3.19, 12.222], [2.287, 2.671, 12.195], [4.139, 6.672, 12.38], [0.277, 6.178, 12.391], [-1.519, 5.234, 12.774], [2.277, 6.04, 12.941], [0.059, 1.868, 13.558], [3.627, 1.332, 13.035], [3.989, 4.12, 15.19], [6.599, 5.148, 15.05], [4.778, 7.131, 15.193], [2.773, 8.981, 15.195], [2.105, 6.018, 14.98], [7.493, 8.018, 15.005], [8.63, 3.179, 15.094], [3.593, 2.711, 17.304], [6.288, 3.685, 17.308], [4.324, 5.602, 17.316], [2.388, 7.521, 17.308], [8.952, 4.649, 17.306], [7.046, 6.564, 17.285], [5.111, 8.499, 17.337], [3.953, 4.159, 19.553], [6.644, 5.122, 19.553], [4.699, 7.049, 19.553], [2.754, 8.976, 19.553], [2.008, 6.086, 19.553], [7.391, 8.012, 19.553], [8.59, 3.196, 19.553], [3.58, 2.714, 21.789], [6.271, 3.677, 21.789], [4.326, 5.604, 21.789], [2.381, 7.531, 21.789], [8.963, 4.641, 21.789], [7.018, 6.568, 21.789], [5.073, 8.494, 21.789]]}, "run_times": ["search of a film's placings with PET-MAD (64 atoms): 61 s on 16 vCPUs (AMD EPYC).", "r²SCAN+rVV10 relaxation of a slab, 5 runs (28 to 64 atoms): 43 to 155 s each on 16 vCPUs (AMD EPYC).", "r²SCAN+rVV10 levels of a slab (64 atoms): 31 s on 16 vCPUs (AMD EPYC)."]}